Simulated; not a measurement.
{"formula": "CaCuZn3", "space_group": "Cmcm", "property": "optical response and colour of a metal", "method": {"name": "r²SCAN", "program": "dft", "known_error": "In our tests on 21 metals, its reflectance near 633 nm missed the measured one by 4 percentage points in the median, but by 19 to 28 in copper, TiN and AuAl₂, and in an earlier test by 38 in VN."}, "notes": ["The spectrum is that of independent particles, without local fields or spin–orbit coupling. The free electrons' damping isn't calculated, but taken as 0.1 eV. The transitions between bands are smeared by 0.1 eV, and their lifetimes, which would smooth peaks and dips, are left out.", "A reflectance is a flat surface's at normal incidence, and the colour is that of its mirror reflection in daylight. They and ε are means over polarisations. The film is free-standing and has that mean ε, and the sunlight is AM1.5G. The sphere is far smaller than the wavelength, and a value for a range is a mean over photon energy. The dip is the lowest clear local minimum from 390 to 750 nm, and its place is only rough.", "r²SCAN puts the filled d bands of Cu too high, so any transitions from them begin too low, in a true metal by some tenths of an eV.", "The lowest plasmon is taken as the first energy at which ε₁ rises through zero with an ε₂ under 2, or under 5 if that zero is sharp. The strongest peak of energy loss can lie far higher. Over 8 eV ε₁ often grazes zero, so the plasmon can be many eV wide, and another zero could have counted. Its energy hasn't been tested against measurement."], "values": {"unscreened_plasma_energy_of_free_electrons_eV": 5.09, "least_unscreened_plasma_energy_over_polarisations_eV": 4.8, "polarisation_of_plasmon_and_onset": "along b", "lowest_plasmon_eV": 12.18, "interband_onset_eV": null, "reflectance_percent": {"450 nm": 64, "550 nm": 62, "633 nm": 67, "650 nm": 68}, "permittivity_at_633_nm": {"ε1": -10, "ε2": 17}, "dip_in_reflectance": {"wavelength_nm": 520, "reflectance_percent": 60}, "interband_ε2": {"0.5 eV": 119, "0.75 eV": 57, "1 eV": 34, "1.25 eV": 23, "1.5 eV": 23, "2 eV": 16, "3 eV": 9.1, "5 eV": 4.2}, "plasmonic_quality_−ε1/ε2_at_633_nm": 0.62, "colour_CIELAB": {"L*": 83, "a*": 4, "b*": -1, "C*": 4}, "sunlight_absorbed_by_an_opaque_piece_percent": 29, "daylight_through_a_10_nm_film_percent": 26, "width_of_hyperbolic_range_eV": 0.0, "absorption_of_a_small_sphere_in_water_um2_per_um3": {"400 to 700 nm": 17, "700 to 1350 nm": 4.0}, "mean_interband_ε2_from_800_to_2500_nm": 45}, "structure": {"cell": {"a": 5.912, "b": 11.78, "c": 4.931}, "sites": [["Ca", "4c", 0, 0.3935, 0.25], ["Cu", "4a", 0, 0, 0], ["Zn", "4c", 0, 0.8099, 0.25], ["Zn", "8g", 0.2223, 0.1482, 0.25]], "relaxed_in": "r²SCAN", "starting_structure": "a calculated one from the Alexandria database"}, "ground_state": {"method": "r²SCAN", "program": "dft", "energy_above_hull_meV_per_atom": 56, "magnetic_order": "none"}, "notes_on_the_results": {"notes": ["The free electrons' plasma energy is 5.09 eV (4.9 along a, 5.6 along b and 4.8 along c). The plasmon is given for light polarised along b, where the crystal conducts best. With the transitions between bands, the lowest plasmon lies at 12.18 eV, where that polarisation's ε₁ rises through zero and ε₂, with the free electrons' part, is 0.60.", "For light polarised along b, the ε₂ of the transitions between bands is already over 1 at 0.3 eV, the lowest energy that is looked at, so no onset is given. A clear window, in which it stays under 1 just above the plasmon, is looked for only where the plasmon lies under 5 eV.", "At 633 nm, depending on the polarisation, it reflects 67% along a, 68% along b and 66% along c, a contrast of 2 points.", "The absorption of a small sphere of it in water has no strong, clear peak between 0.5 and 5 eV, but rises to 130 μm² per μm³ by 5 eV. The sphere's plasmon needs ε₁ near −3.5 and a small ε₂."]}, "run_times": {"this_property": ["r²SCAN single point with independent-particle optics (10 atoms, 360 k-points, 180-point k-mesh for the optics, 130 bands, k·p interpolation between the k-points): 2.1 min on 4 vCPUs (Intel Xeon)."]}}